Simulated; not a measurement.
{"formula": "UO", "space_group": "R-3m", "property": "relaxed structure and ground state", "method": {"name": "r²SCAN", "program": "VASP 6.6.1", "in_general": "The crystal is relaxed with density functional theory in VASP, a plane-wave PAW code, using r²SCAN, a meta-GGA functional, with spin. DFT starts from a learned potential's guess (PET-MAD or PET-OMat) where that lies near the starting structure, and from the starting structure too where the guess goes far. A few collinear magnetic orders are tried wherever a moment survives, and the relaxation keeps the starting symmetry unless such an order lowers it. All this is at 0 K, for perfectly ordered crystals, without zero-point energy, spin–orbit coupling, a Hubbard U or long-range dispersion forces. VASP gives the energies, forces and stresses, and our own optimiser moves the atoms and the cell, with the stress corrected for the finite cutoff.", "caveats": ["The moments on uranium are the spins alone, without the orbital moment, which opposes the spin and is usually as large or larger. The real moments on uranium, and their order, may be quite different, and in many such metals they vanish.", "Spin–orbit coupling, which is left out, splits the 5f bands of uranium, and DFT can miss strong correlation in them, so the real states at the Fermi level may be quite different.", "In our tests, r²SCAN's volumes for metals with moments on uranium ran from 4% too small to 7% too large.", "The ground state's runs didn't search the filling of the open d or f shell, so a state of lower energy, perhaps with a gap, may have been missed.", "Rock-salt UO is known only with some C or N in place of O. This is the ideal pure compound."]}, "notes": ["The moments on uranium are the spins alone, without the orbital moment, which opposes the spin and is usually as large or larger. The real moments on uranium, and their order, may be quite different, and in many such metals they vanish.", "Uranium has no stable isotope, so this crystal is radioactive."], "caution": "Some of these results are doubtful; see the notes after them.", "structure": {"cell": {"a": 3.255, "c": 9.437}, "sites": [["U", "3a", 0, 0, 0], ["O", "3b", 0, 0, 0.5]], "relaxed_in": "r²SCAN", "starting_structure": "a calculated one from the Materials Project", "before_relaxation": {"space_group": "Fm-3m", "cell": {"a": 4.863}, "sites": [["U", "4a", 0, 0, 0], ["O", "4b", 0.5, 0.5, 0.5]]}}, "values": {"volume_Å3_per_atom": 14.44, "density_g_per_cm3": 14.61, "formation_energy_eV_per_atom": -2.585, "cohesive_energy_eV_per_atom": 6.76, "band_gap_eV": 0.0, "magnetic_order": "ferromagnetic", "net_spin_moment_μB_per_formula_unit": 2.15, "largest_atomic_spin_moment_μB": 1.69}, "notes_on_the_results": {"notes": ["Relaxed UO: space group R-3m, 2 atoms in the primitive cell, 14.44 Å³ per atom, 14.61 g/cm³", "The crystal began in space group Fm-3m with 2 atoms in the primitive cell, and lost some of that symmetry.", "Neighbours: U has 6 O at 2.45 Å and 6 U at 3.26 Å [UO₆ octahedron, angles 83 to 97°]. O has 6 U at 2.45 Å.", "Formation energy: −2.585 eV per atom, from α-U (space group Cmcm) and O₂ molecules.", "A partly filled 5f shell has several states in r²SCAN, and a calculation can end in one that is up to 0.1 eV per atom above the lowest, with another gap and another ranking of the magnetic orders. In our tests, r²SCAN's volumes for metals with moments on uranium ran from 4% too small to 7% too large. An order of the 5f electrons can distort a crystal far more here than it really does: in our tests in r²SCAN it strained a cubic one by 3.5%, where at most 0.07% has been measured.", "Magnetism: ferromagnetic, with a net moment of 2.15 μB per formula unit (μ₀M = 0.869 T). The pairs that O bridges at over 140° are U–O–U at 4.90 Å (180°). The moments within atomic spheres, whose radii are about 0.4 of each atom's shortest bond and so grow with it, are U 1.69, O −0.03 μB.", "This is the lowest state found from 20 collinear starts. On one structure close to the final one, rougher runs with fewer k-points give the states these energies in meV per U, by the share of U–U pairs that are opposed: parallel, 0; none at 3.26 Å, half at 3.66 Å and half at 4.90 Å, +26; none at 3.26 Å, all at 3.66 Å and all at 4.90 Å, +54; 2/3 at 3.26 Å, 1/3 at 3.66 Å and all at 4.90 Å, +187. One opposed order ends in a cell of another shape, which differs from this one by a strain of up to 16%, and lies 18.7 meV per U above this state. That isn't a coupling of the spins, and isn't counted as one. The list leaves out further states, from +195 up.", "The starting symmetry leaves electrons in a partly filled degenerate level, so strains that split it were tried too, and led to this state.", "Parallel spins gain 104 meV per U on leaving the crystal's symmetry, under which the electrons share a degenerate level's orbitals equally. That comes from filling some of those orbitals rather than others, together with the distortion, and mostly from the filling if the atoms hardly move.", "Spin–orbit coupling, which is left out here, splits an f shell's levels by itself, so the real crystal may have no such gain and no such distortion.", "Band gap (r²SCAN): none, so it is a metal. The density of states at the Fermi level, averaged over about 0.1 eV, is 0.60 per eV per atom. Its spin polarisation is 49%, in favour of the majority spin. Spin–orbit coupling, which is left out, splits the 5f bands of uranium, and DFT can miss strong correlation in them, so the real states at the Fermi level may be quite different."], "on_the_method": {"caveats": ["An order of the 5f electrons can distort a crystal far more here than it really does: in our tests in r²SCAN it strained a cubic one by 3.5%, where at most 0.07% has been measured."]}}, "run_times": {"this_calculation": ["The learned potential PET-OMat, first guess at the structure, which DFT may not use (2 atoms): 12 s on 4 vCPUs (AMD EPYC).", "VASP, r²SCAN single point, 24 runs (light settings): from 22 s (2 atoms, 432 k-points) to 19 min (4 atoms, 256 k-points, spin-polarised) on 4 vCPUs (AMD EPYC), summing to 75 min.", "VASP, r²SCAN single point, 2 runs (8 atoms, spin-polarised): 3.2 min (432 k-points) and 5.2 min (1,024 k-points) on 16 vCPUs (AMD EPYC).", "The learned potential PET-OMat, finite-difference Hessian to precondition DFT's relaxation, 18 runs: from 8 s (2 atoms) to 14 s (8 atoms) on 4 vCPUs (AMD EPYC), summing to 3.2 min.", "VASP, r²SCAN relaxation, 2 runs (2 atoms, spin-polarised, 2 steps): 1.8 min (12×12×12 k-mesh) and 3.9 min (16×16×16 k-mesh) on 4 vCPUs (AMD EPYC).", "VASP, r²SCAN relaxation, 16 runs (spin-polarised): from 58 s (2 atoms, 12×12×12 k-mesh, 1 step) to 18 min (4 atoms, 1,792 k-points, 2 steps) on 16 vCPUs, summing to 95 min.", "VASP, r²SCAN single point with band energies (2 atoms, 3,584 k-points, bands at 366 k-points, spin-polarised): 92 s on 16 vCPUs (AMD EPYC).", "Together these used 34 vCPU-hours."]}}